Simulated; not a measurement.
{"formula": "Mg4TeSe2S", "space_group": "P-4m2", "property": "surface energy and band edges", "of": {"face": "(1 1 4)", "termination": "Mg2Se, with TeS at 0.17 Å beneath it as cut"}, "method": {"name": "r²SCAN+rVV10 on a slab, with HSE06 for the band edges that are marked so", "program": "dft", "known_error": "In our tests on ten faces, ionisation energies were on average 0.4 eV off in HSE06 and 0.8 in r²SCAN, and up to 1.1 and 1.7 too low (MgO), and seven faces' affinities 0.3 and 0.4 eV off on average, and up to 0.9 and 1.2; the surface energy is untested."}, "notes": ["The cut breaks 3.9 Mg–Se (2.57 to 2.58 Å), 2.0 Mg–S (2.48 Å) and 2.0 Mg–Te (2.74 Å) bonds per nm², for the two new faces together.", "The slab is bare and stoichiometric. A learned potential (PET-OMat) chose its cut and starting positions, from which r²SCAN+rVV10 relaxed it, with its middle held. A reconstruction may have been missed.", "The values leave out spin–orbit coupling.", "The remaining notes are on the crystal's structure and ground state.", "The gap in r²SCAN+rVV10 is typically 20 to 30% too narrow, by our tests."], "structure": {"cell": {"a": 4.259, "c": 11.794}, "sites": [["Mg", "2g", 0, 0.5, 0.1467], ["Mg", "2g", 0, 0.5, 0.6077], ["Te", "1a", 0, 0, 0], ["Se", "2f", 0.5, 0.5, 0.2702], ["S", "1d", 0, 0, 0.5]], "relaxed_in": "r²SCAN+rVV10", "starting_structure": "a calculated one, made by putting other elements into a structure from the Materials Project or the Crystallography Open Database and relaxing it with the learned potential PET-OMat", "slab": {"atoms": 64, "thickness_A": 16.9, "surface_cell": {"a": 6.02, "b": 16.86, "gamma": 90.0}}}, "values": {"surface_energy_J_per_m2": 0.59, "ionisation_energy_eV": 5.82, "electron_affinity_eV": 3.27, "ionisation_energy_hse06_eV": 6.08, "electron_affinity_hse06_eV": 3.21, "gap_at_face_eV": 2.55, "tensile_surface_stress_averaged_over_directions_N_per_m": 0.1, "outer_atoms_move_out_from_slab_middle_A": {"Mg": -0.49, "Se": 0.09}}, "ground_state": {"method": "r²SCAN+rVV10", "program": "dft", "energy_above_hull_meV_per_atom": 48, "magnetic_order": "none"}, "run_times": {"this_property": ["The learned potential PET-OMat, first guess at the structure, which DFT may not use (8 atoms): 12 s on 4 vCPUs (AMD EPYC).", "The learned potential PET-OMat, screening and relaxations of candidate slabs, 3 runs (at most 128 atoms): from 41 s (1 face) to 9.2 min (14 faces) on 16 vCPUs (AMD EPYC), summing to 11 min.", "r²SCAN+rVV10 relaxation in a fixed cell, 4 runs (cell with vacuum): from 20 s (32 atoms, 9 k-points, 4 steps) to 45 s (64 atoms, 3 k-points, 5 steps) on 16 vCPUs (AMD EPYC), summing to 2.0 min.", "r²SCAN+rVV10 relaxation in a fixed cell, 2 runs (cell with vacuum): 27 s (16 atoms, 9 k-points, 5 steps) and 1.7 min (24 atoms, 8 k-points, 4 steps) on 4 vCPUs.", "r²SCAN+rVV10 single point, 8 runs: from 12 s (32 atoms, 16 k-points, cell with vacuum) to 50 s (32 atoms, 81 k-points, cell with vacuum) on 16 vCPUs (AMD EPYC), summing to 3.7 min.", "r²SCAN+rVV10 single point, 8 runs: from 10 s (8 atoms, 60 k-points) to 38 s (24 atoms, 10 k-points, cell with vacuum) on 4 vCPUs (AMD EPYC), summing to 2.5 min.", "r²SCAN+rVV10 single point with band energies, 3 runs (cell with vacuum): from 22 s (32 atoms, 16 k-points, bands at 10 k-points) to 92 s (64 atoms, 8 k-points, bands at 14 k-points) on 16 vCPUs (AMD EPYC), summing to 2.7 min.", "r²SCAN+rVV10 single point with band energies, 2 runs (8 atoms, bands at 1 k-point): 6 s (36 k-points) and 8 s (50 k-points) on 4 vCPUs (AMD EPYC).", "HSE06 single point with band energies (8 atoms, 50 k-points, bands at 3 k-points): 11 s on 16 vCPUs (AMD EPYC).", "HSE06 single point, 3 runs (cell with vacuum): from 13 s (16 atoms, 4 k-points) to 53 s (24 atoms, 6 k-points) on 16 vCPUs (AMD EPYC), summing to 1.8 min.", "Together these used 5.9 vCPU-hours.", "These runs were for 4 cuts of its faces together."]}}